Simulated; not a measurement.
{"formula": "Ta6MnAl6", "space_group": "R-3m", "property": "magnetic moments under pressure", "method": {"name": "r²SCAN, from cells of slightly less and more volume with the shape and atoms relaxed, at 0 K", "program": "dft", "known_error": "In our tests of r²SCAN on three strongly magnetic metals, the net moment's fall with pressure was within 12% of the measured one in two of them, but three times too small in YFe₂, and in 29 crystals whose d ln m/d ln V was 1 or more, another meta-GGA found no magnetic order in half, and typically differed by a factor of two in the rest."}, "notes": ["The values leave out spin–orbit coupling.", "The remaining notes are on the crystal's structure and ground state.", "r²SCAN can give a metal moments that are too large, or that the real one lacks, and can choose the wrong order."], "caution": "The crystal's structure or ground state is in some doubt; see the notes after the results.", "structure": {"cell": {"a": 5.113, "c": 27.407}, "sites": [["Ta", "6c", 0, 0, 0.1674], ["Ta", "6c", 0, 0, 0.3517], ["Ta", "6c", 0, 0, 0.4546], ["Mn", "3a", 0, 0, 0], ["Al", "18h", 0.1659, 0.8341, 0.7423]], "relaxed_in": "r²SCAN", "starting_structure": "a calculated one, made by putting other elements into a structure from the Materials Project or the Crystallography Open Database and relaxing it with the learned potential PET-OMat"}, "values": {"log_moment_slope_with_log_volume": 1.21, "hydrostatic_bulk_modulus_GPa": 172}, "ground_state": {"method": "r²SCAN", "program": "dft", "energy_above_hull_meV_per_atom": 8, "magnetic_order": "antiferromagnetic"}, "notes_on_the_results": {"notes": ["With 2% less and more volume (steps of 0.02 in ln V), and the shape and atoms relaxed, in the same magnetic order, the pressure changes by +3.59 and −3.31 GPa, which is a bulk modulus of 172 GPa. Each 1% of volume changes a by 0.34% and c by 0.33%.", "The integral of the spin density's size, which is 0.31 μB per atom, changes by −2.45% when squeezed and by +2.39% when stretched, so d ln m/d ln V is 1.21.", "The remaining notes are on the crystal's structure and ground state.", "A non-collinear magnetic order, of which none was calculated, is likely to be lower.", "In its magnetic order, a distortion shifts atoms by up to 0.01 Å, which is averaged out in the structure that is given."]}, "run_times": {"this_property": ["r²SCAN relaxation in a fixed cell, 7 runs (26 atoms, 240 k-points, spin-polarised): from 72 s (2 steps) to 2.3 min (4 steps) on 16 vCPUs (AMD EPYC), summing to 13 min."]}}